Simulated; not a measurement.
{"formula": "Li2PdO2", "space_group": "Immm", "property": "point defect", "of": {"defect": "Li on Pd's site"}, "method": {"name": "HSE06 supercell at one k-point, with the atoms held where r²SCAN left them after a search in PBEsol, and corrected for its size", "program": "VASP 6.6.1, with our DFT code for the band gap and the permittivities, and pydefect 0.10.1 for the correction", "known_error": "This sort of defect wasn't checked systematically, but donors' levels deeper than 0.1 eV were 0.3 eV from measured ones on average, and anion vacancies' 0.5 eV; it binds localised holes less deeply than our study in r²SCAN, by up to 2 eV in the widest gaps."}, "notes": ["Charges from +1 to −1 were calculated, in a supercell of 80 atoms whose images lie 9.6 Å apart. There, at one mean-value k-point, away from Γ, VASP relaxed eight defect structures with PBEsol, and then, with r²SCAN, the best at each charge that the defect held. A relaxation stops, often at its first step in the second functional, once it is predicted to gain under 4 meV more in the first or 8 meV in the second, and that gain is counted. One that runs out of steps may have up to 50 meV left. The size correction (after Kumagai and Oba) uses a static permittivity of 5.7 to 14.4 by axis.", "Only the nearest neighbours are listed, so longer bonds may be left out.", "In such a compound of Pd, HSE06's gap may be too wide as well as too narrow, and the levels' depths err with it.", "The remaining notes are on the crystal's structure and ground state.", "In our tests on compounds of Rh, Ir, Pd, Pt or Au with oxygen or a halogen, the gap in r²SCAN was typically 30 to 50% narrower than HSE06's, which may itself be too wide."], "values": {"host_band_gap_eV": 3.2, "stable_charges": [0, -1], "further_charges_may_be_stable": true, "transition_levels": [{"charges": "0/-1", "above_valence_band_eV": 0.57, "below_conduction_band_eV": 2.63}]}, "structure": {"cell": {"a": 2.991, "b": 3.743, "c": 9.203}, "sites": [["Li", "4i", 0, 0, 0.2992], ["Pd", "2a", 0, 0, 0], ["O", "4j", 0.5, 0, 0.1509]], "relaxed_in": "r²SCAN", "starting_structure": "a measured one from the Crystallography Open Database"}, "ground_state": {"method": "r²SCAN", "program": "our DFT code", "energy_above_hull_meV_per_atom": 0, "magnetic_order": "none"}, "notes_on_the_results": {"notes": ["VASP then ran HSE06 on two of the defect's structures and on the perfect cell, with the atoms held. Those are the states that were stable in r²SCAN or might become so, and the hybrid hasn't tested any other charge. The valence-band top is the perfect cell's highest level, moved by r²SCAN's step from its k-point to the true top, and the gap of 3.2 eV is HSE06's by our DFT code.", "As the Fermi level rises through the gap, the defect's charge goes from 0 to −1. (0/−1) lies 0.57 eV above the valence-band top and 2.63 eV below the conduction-band bottom. No positive state was found to be stable in the gap (but no starting structure put a second hole into the first one's distortion).", "Counting from the valence-band top, the study from r²SCAN's energies, in the same gap, has (0/−1) at 0.85 eV. That study's energy at a charge of 0 isn't plain r²SCAN's, whose self-interaction tends to spread a carrier. The trapped hole's energy is taken from its orbital, as calculated in the same structure without that carrier.", "At a charge of −1, it has 4 O at 2.05 Å, where Pd had 4 O at 2.04 Å. At a charge of 0, with one unpaired electron and 85% of the atoms' spin on one Pd and two O, it has 4 O at 1.98 to 2.12 Å, where Pd had 4 O at 2.04 Å.", "With self-interaction taken out, the study in r²SCAN traps a hole 0.85 eV from the valence-band top, at a charge of 0. Methods can differ by half an eV or more on such a carrier, even on one structure."]}, "run_times": {"this_property": ["Our DFT code, r²SCAN single point (5 atoms, 200 k-points): 5 s on 4 vCPUs (AMD EPYC).", "Our DFT code, HSE06 single point with band energies (5 atoms, 243 k-points, bands at 6 k-points): 20 s on 16 vCPUs (AMD EPYC).", "Our DFT code, r²SCAN single point with band energies (5 atoms, 384 k-points, bands at 4 k-points): 7 s on 4 vCPUs (AMD EPYC).", "Our DFT code, r²SCAN DFPT Γ-point phonons, permittivity and Born charges with their ground state (5 atoms, 320 k-points, further k-points of its own for the field's response): 16 s on 16 vCPUs (AMD EPYC).", "pydefect, finite-size charge corrections, 12 runs: 2 to 4 s each on 4 vCPUs (AMD EPYC), summing to 30 s.", "Its runs, timed or not, include those on the perfect crystal, and the semilocal search for the defect's structures."]}}